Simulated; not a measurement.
{"material": "amorphous Sr₀.₈Al₀.₂O₁.₁ on Si₃Ge", "family": "amorphous insulators on silicon, germanium and other cubic channels", "design": {"channel": "Si3Ge", "host": "Sr", "guest": "Al", "share": 0.2, "nitrogen": 0}, "what": "one cell of amorphous Sr₀.₈Al₀.₂O₁.₁", "formula": "Al10Sr40O55", "method": "Quenched from the melt with the learned potential PET-MAD, which also gave the vibrations, and relaxed with its cell in r²SCAN (our DFT code). The gap with vibrations is from one snapshot, so its difference from the gap at rest is noisy. A gap is at Γ. It passes over one filled level for every 20 anions, and up to as many empty ones that are spread over fewer than ten atoms. Our DFT code is version 0.2.0, and VASP is version 6.6.1, in our patched build r10. PET-MAD gives forces in two ways, as the gradient of its energy and by a quicker direct prediction, which needn't agree with it. This cell was quenched with the gradient, and the glasses in the method's own check against measurements with the direct forces. The optical permittivity is from r²SCAN in VASP.", "check_against_measurements": {"summary": "This method failed its check, against internal photoemission from one group on 12 channels and photoemission from seven groups on silicon. Between channels, a change in the insulator's conduction edge over the channel's valence edge was 0.68 eV off (root mean square), where 0.5 was allowed and predicting no change gives 0.70. A change of insulator was 0.69 eV off for electrons, against 0.64, and 0.87 for holes, against 0.92. Without silica, both were about twice as far off as predicting no change. Against internal photoemission, the conduction edges of insulators other than silica lay 0.5 eV too low on silicon, on average, and 0.5 eV too high on germanium. Barriers for holes were 0.7 eV too high on average, and Al₂O₃'s and HfO₂'s on silicon 0.9 to 2.3 eV too high. Nine of the alloy channels weren't compared, SiGe among them. The channel's gap, which the barrier for electrons subtracts, is unchecked, as are the density, the permittivity and the bonds.", "properties": {}}, "caveats": ["By our own rule, a cell is partly crystallised if its cations' strongest Bragg peak is over half a perfect crystal's. Glassy ones have 0.15 to 0.4 of it, and some lie between.", "The hybrid's gaps of these glasses can miss those of real films by about 2 eV either way. Silica's is 9.9 eV against a measured 8.9 (Afanas'ev and Stesmans, 2000)."], "quench_ps": 13.8, "partly_crystallised": false, "density_g_cm3": 4.094, "optical_permittivity_zz": 3.106, "gap_ev": {"r2scan": 2.984, "hse06": 3.91, "dielectric_dependent_pbe0": 5.245, "dielectric_dependent_pbe0_with_vibrations": 4.935}, "cations": {"Al": {"anions_around": 4.0, "median_bond_angstrom": 1.773}, "Sr": {"anions_around": 5.6, "median_bond_angstrom": 2.535}}, "largest_force_left_ev_angstrom": 0.022, "structure_from_learned_potential": {"lattice_angstrom": [[12.392, 0.0, 0.0], [0.0, 12.392, 0.0], [0.0, 0.0, 12.392]], "sites_fractional": [["O", 0.152, 0.1372, 0.358], ["Al", 0.3656, 0.5358, 0.2972], ["Sr", 0.1751, 0.5887, 0.1036], ["Sr", 0.2295, 0.1967, 0.5477], ["Al", 0.3295, 0.4101, 0.6922], ["Sr", 0.0604, 0.973, 0.4661], ["O", 0.5111, 0.9039, 0.7337], ["O", 0.0797, 0.974, 0.9556], ["O", 0.6092, 0.4984, 0.1263], ["O", 0.4757, 0.483, 0.3744], ["O", 0.0383, 0.8226, 0.5791], ["O", 0.3066, 0.6888, 0.9687], ["Sr", 0.9484, 0.1592, 0.6455], ["Sr", 0.524, 0.0948, 0.4022], ["O", 0.7602, 0.6753, 0.1197], ["Sr", 0.958, 0.8573, 0.0613], ["Al", 0.9308, 0.745, 0.528], ["Sr", 0.2742, 0.2742, 0.244], ["Al", 0.7637, 0.1345, 0.4553], ["Sr", 0.9127, 0.6178, 0.2991], ["O", 0.0062, 0.2455, 0.8504], ["O", 0.1195, 0.0568, 0.6488], ["O", 0.7563, 0.1939, 0.9502], ["O", 0.2717, 0.2846, 0.7287], ["O", 0.5351, 0.2054, 0.0005], ["Al", 0.6871, 0.5773, 0.0397], ["Sr", 0.6923, 0.8323, 0.0079], ["O", 0.9949, 0.4829, 0.1188], ["O", 0.3828, 0.4622, 0.8201], ["Sr", 0.5749, 0.4909, 0.8038], ["O", 0.5848, 0.0946, 0.807], ["O", 0.8054, 0.9756, 0.0956], ["Sr", 0.8253, 0.3538, 0.8655], ["Sr", 0.6918, 0.7003, 0.5107], ["O", 0.8339, 0.7637, 0.6338], ["Sr", 0.9353, 0.6002, 0.9848], ["O", 0.0491, 0.2683, 0.1757], ["Sr", 0.1019, 0.3405, 0.001], ["Sr", 0.2857, 0.0138, 0.3404], ["O", 0.047, 0.3134, 0.5523], ["O", 0.9945, 0.6185, 0.4953], ["Sr", 0.3322, 0.9372, 0.6548], ["O", 0.9838, 0.4278, 0.3365], ["Sr", 0.147, 0.4577, 0.4504], ["Sr", 0.8317, 0.9455, 0.3001], ["O", 0.4431, 0.4088, 0.6027], ["O", 0.1007, 0.5165, 0.9087], ["O", 0.407, 0.1231, 0.2469], ["O", 0.2286, 0.4983, 0.6419], ["Sr", 0.7204, 0.1683, 0.1367], ["Sr", 0.383, 0.2665, 0.8902], ["O", 0.8754, 0.4693, 0.7173], ["O", 0.5981, 0.6376, 0.6827], ["O", 0.0707, 0.7326, 0.1739], ["Sr", 0.6106, 0.6263, 0.2737], ["Sr", 0.6954, 0.9579, 0.681], ["Sr", 0.4774, 0.7399, 0.8171], ["Sr", 0.3705, 0.7773, 0.3205], ["Sr", 0.4379, 0.6187, 0.5534], ["Sr", 0.2694, 0.8737, 0.983], ["O", 0.288, 0.6056, 0.3953], ["O", 0.1838, 0.8358, 0.3738], ["Sr", 0.6081, 0.2483, 0.6235], ["O", 0.4221, 0.6389, 0.214], ["O", 0.6315, 0.3124, 0.8069], ["O", 0.8923, 0.0711, 0.4595], ["O", 0.021, 0.942, 0.2434], ["Sr", 0.4371, 0.5517, 0.0488], ["O", 0.8599, 0.0228, 0.7523], ["O", 0.2503, 0.202, 0.0222], ["Al", 0.4909, 0.9926, 0.8422], ["Sr", 0.8771, 0.4486, 0.5225], ["Sr", 0.9825, 0.231, 0.3745], ["Sr", 0.7856, 0.6394, 0.7711], ["O", 0.5274, 0.7421, 0.4217], ["O", 0.2963, 0.4623, 0.1953], ["O", 0.8711, 0.7744, 0.9013], ["Sr", 0.6817, 0.3713, 0.332], ["O", 0.6677, 0.0817, 0.5452], ["O", 0.3634, 0.047, 0.5077], ["O", 0.5082, 0.9187, 0.9637], ["O", 0.3519, 0.032, 0.8476], ["O", 0.592, 0.6471, 0.9515], ["Sr", 0.8984, 0.0789, 0.9256], ["Al", 0.9563, 0.3771, 0.2039], ["Al", 0.4375, 0.3734, 0.4597], ["Sr", 0.4165, 0.0767, 0.0697], ["O", 0.7844, 0.271, 0.4937], ["O", 0.3044, 0.3403, 0.427], ["O", 0.2375, 0.9092, 0.1695], ["O", 0.769, 0.5185, 0.9398], ["O", 0.5391, 0.279, 0.4447], ["O", 0.7123, 0.1089, 0.3245], ["Sr", 0.1687, 0.1157, 0.831], ["Al", 0.1266, 0.8451, 0.2428], ["O", 0.8591, 0.7828, 0.4091], ["O", 0.8289, 0.314, 0.2104], ["Al", 0.6284, 0.1988, 0.894], ["Sr", 0.2386, 0.6089, 0.8101], ["Sr", 0.0661, 0.4056, 0.7296], ["Sr", 0.111, 0.0857, 0.1396], ["Sr", 0.1768, 0.7032, 0.529], ["Sr", 0.9718, 0.8722, 0.7532], ["O", 0.3181, 0.7382, 0.6732], ["O", 0.7452, 0.545, 0.3975]]}, "structure_after_r2scan": {"lattice_angstrom": [[12.215, -0.004, -0.025], [-0.004, 12.7, 0.248], [-0.025, 0.248, 12.176]], "sites_fractional": [["O", 0.1579, 0.1337, 0.3616], ["Al", 0.3685, 0.5357, 0.2879], ["Sr", 0.1833, 0.599, 0.1418], ["Sr", 0.238, 0.1941, 0.5499], ["Al", 0.3374, 0.4167, 0.6919], ["Sr", 0.0613, 0.973, 0.4714], ["O", 0.5085, 0.8956, 0.747], ["O", 0.0765, 0.973, 0.9591], ["O", 0.6147, 0.4993, 0.1282], ["O", 0.4748, 0.4972, 0.3783], ["O", 0.0371, 0.8179, 0.5829], ["O", 0.2775, 0.6741, 0.9731], ["Sr", 0.9496, 0.1545, 0.6437], ["Sr", 0.5261, 0.1153, 0.4141], ["O", 0.7592, 0.6779, 0.1228], ["Sr", 0.9516, 0.8604, 0.0664], ["Al", 0.9262, 0.7447, 0.5342], ["Sr", 0.2813, 0.2715, 0.2458], ["Al", 0.77, 0.1411, 0.4499], ["Sr", 0.9096, 0.6278, 0.3016], ["O", 0.0139, 0.2404, 0.85], ["O", 0.125, 0.0542, 0.6532], ["O", 0.7592, 0.211, 0.9371], ["O", 0.2724, 0.2948, 0.7272], ["O", 0.5434, 0.1882, 0.0154], ["Al", 0.6938, 0.5803, 0.0395], ["Sr", 0.6833, 0.8375, 0.0093], ["O", 0.0201, 0.4877, 0.11], ["O", 0.3821, 0.4674, 0.8224], ["Sr", 0.5867, 0.4674, 0.7772], ["O", 0.6141, 0.0491, 0.855], ["O", 0.8003, 0.9795, 0.0954], ["Sr", 0.8483, 0.3654, 0.8723], ["Sr", 0.6876, 0.6979, 0.5097], ["O", 0.8274, 0.7592, 0.6394], ["Sr", 0.9484, 0.6086, 0.981], ["O", 0.0637, 0.2795, 0.1786], ["Sr", 0.1171, 0.3486, 0.9988], ["Sr", 0.2923, 0.0088, 0.3524], ["O", 0.0506, 0.3104, 0.5485], ["O", 0.9855, 0.6188, 0.5047], ["Sr", 0.3264, 0.9369, 0.6645], ["O", 0.9848, 0.437, 0.3317], ["Sr", 0.1512, 0.4557, 0.4458], ["Sr", 0.8293, 0.9511, 0.3026], ["O", 0.4544, 0.4183, 0.6043], ["O", 0.0596, 0.5022, 0.8641], ["O", 0.4065, 0.1219, 0.2551], ["O", 0.2367, 0.5023, 0.6319], ["Sr", 0.7198, 0.1756, 0.1328], ["Sr", 0.394, 0.2598, 0.8859], ["O", 0.7708, 0.4255, 0.6976], ["O", 0.5837, 0.6389, 0.6783], ["O", 0.0679, 0.7425, 0.1835], ["Sr", 0.6083, 0.6323, 0.2686], ["Sr", 0.6911, 0.9665, 0.6868], ["Sr", 0.4683, 0.725, 0.81], ["Sr", 0.3663, 0.7766, 0.3023], ["Sr", 0.4305, 0.6202, 0.5487], ["Sr", 0.2709, 0.8611, 0.9896], ["O", 0.2693, 0.6035, 0.3658], ["O", 0.1864, 0.8382, 0.3806], ["Sr", 0.6479, 0.2829, 0.6136], ["O", 0.4186, 0.6394, 0.1988], ["O", 0.5733, 0.2743, 0.8004], ["O", 0.8971, 0.0741, 0.4577], ["O", 0.0212, 0.9477, 0.2474], ["Sr", 0.4382, 0.5436, 0.0373], ["O", 0.8643, 0.0198, 0.75], ["O", 0.2508, 0.1969, 0.0249], ["Al", 0.4914, 0.9745, 0.8607], ["Sr", 0.8722, 0.4495, 0.5203], ["Sr", 0.9874, 0.2368, 0.3728], ["Sr", 0.759, 0.6543, 0.7867], ["O", 0.5205, 0.7421, 0.413], ["O", 0.3115, 0.4544, 0.1871], ["O", 0.8641, 0.7804, 0.9051], ["Sr", 0.6899, 0.3841, 0.3098], ["O", 0.6785, 0.1042, 0.5554], ["O", 0.3683, 0.0509, 0.5191], ["O", 0.482, 0.8953, 0.9842], ["O", 0.3591, 0.0344, 0.8537], ["O", 0.6011, 0.6483, 0.9435], ["Sr", 0.889, 0.079, 0.9241], ["Al", 0.9679, 0.3868, 0.1979], ["Al", 0.4453, 0.3825, 0.4612], ["Sr", 0.4105, 0.0688, 0.0778], ["O", 0.8015, 0.2751, 0.469], ["O", 0.3121, 0.3419, 0.4301], ["O", 0.2425, 0.9099, 0.1746], ["O", 0.783, 0.5245, 0.9442], ["O", 0.5514, 0.2966, 0.4388], ["O", 0.7108, 0.1093, 0.3234], ["Sr", 0.1698, 0.1092, 0.8429], ["Al", 0.1255, 0.8521, 0.2486], ["O", 0.8557, 0.7852, 0.4108], ["O", 0.8393, 0.3238, 0.1921], ["Al", 0.6259, 0.1812, 0.8972], ["Sr", 0.2206, 0.604, 0.8044], ["Sr", 0.0904, 0.3792, 0.721], ["Sr", 0.1119, 0.0924, 0.1446], ["Sr", 0.172, 0.7, 0.525], ["Sr", 0.9719, 0.8709, 0.7577], ["O", 0.3092, 0.7371, 0.6737], ["O", 0.7448, 0.5492, 0.3933]]}, "run_times": ["r²SCAN and HSE06 on the channel's crystal in our DFT code (8 atoms): 120 s on 16 vCPUs (Intel Xeon).", "melt and quench of the insulator on the channel with PET-MAD, 10 runs (230 atoms): 908 to 1,190 s each on 16 vCPUs (AMD EPYC, Intel Xeon).", "r²SCAN relaxation of the stack in our DFT code, 10 runs (230 atoms): 244 to 304 s each on 16 vCPUs (AMD EPYC, Intel Xeon).", "melt, quench and vibrations of the glass with PET-MAD, on its energy's gradient, 6 runs (105 atoms): 1,636 to 2,085 s each on 4 vCPUs (Intel Xeon).", "r²SCAN relaxation of the glass in our DFT code, 6 runs (105 atoms): 107 to 632 s each on 16 vCPUs (AMD EPYC, Intel Xeon).", "levels of the glass in our DFT code, once with HSE06 and twice with dielectric-dependent PBE0, 6 runs (105 atoms): 233 to 702 s each on 16 vCPUs (AMD EPYC, Intel Xeon)."]}